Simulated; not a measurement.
{"formula": "BaMgTaN3", "space_group": "Cmcm", "property": "phonon spectrum", "method": {"name": "harmonic phonons by finite displacements in r²SCAN", "program": "Our DFT code for the forces and phonopy 4.13 for the interpolation, with our own scripts for the force constants and sums", "known_error": "In our tests of r²SCAN, 11 of 136 crystals with a measured structure had an imaginary mode, and in 7 crystals whose lowest mode was at 20i to 73i cm⁻¹, VASP's lay within 9 cm⁻¹ of it."}, "notes": ["The LO–TO splitting is from Born charges and ε∞ found by perturbation theory in our DFT code with r²SCAN.", "The optical frequencies at Γ are without the shift of the longitudinal modes.", "The zone's boundary is listed only where a wave doubles the cell.", "A negative frequency is an imaginary one.", "Wavevectors q are in the reciprocal axes of the conventional cell. After ≡ comes the shortest equivalent one.", "The values leave out spin–orbit coupling.", "The remaining notes are on the crystal's structure and ground state.", "The gap in r²SCAN is typically 20 to 30% too narrow, by our tests."], "caution": "Some of these results are doubtful; see the notes after them.", "values": {"has_imaginary_modes": null, "highest_frequency_cm-1": 860, "optical_frequencies_at_gamma_cm-1": [39, 90, 103, 106, 110, 111, 136, 163, 195, 204, 209, 210, 246, 295, 299, 311, 325, 336, 337, 339, 367, 377, 379, 434, 451, 468, 493, 626, 647, 689, 718, 808, 817], "highest_longitudinal_frequency_at_gamma_cm-1": 858, "frequencies_at_zone_boundary_cm-1": {"q = (0, 0, 1/2)": [16, 16, 73, 73, 101, 101, 119, 119, 132, 132, 183, 183, 216, 216, 270, 270, 315, 315, 325, 325, 354, 354, 370, 370, 408, 408, 431, 431, 570, 570, 664, 664, 702, 702, 805, 805], "q = (1, 0, 0) ≡ (0, 1, 0)": [47, 60, 71, 80, 88, 95, 113, 122, 133, 141, 177, 192, 204, 205, 212, 231, 284, 284, 300, 325, 344, 345, 346, 360, 364, 380, 447, 458, 468, 490, 626, 649, 730, 730, 819, 859], "q = (1/2, 1/2, 0)": [52, 74, 79, 82, 101, 104, 107, 112, 138, 151, 172, 185, 193, 219, 226, 282, 288, 304, 316, 322, 332, 340, 349, 360, 363, 430, 444, 507, 567, 582, 633, 639, 663, 720, 816, 830], "q = (1, 0, 1/2) ≡ (0, 1, 1/2)": [78, 78, 92, 92, 100, 100, 131, 131, 132, 132, 188, 188, 248, 248, 250, 250, 286, 286, 315, 315, 340, 340, 347, 347, 431, 431, 437, 437, 570, 570, 636, 636, 695, 695, 827, 827], "q = (1/2, 1/2, 1/2)": [80, 80, 85, 85, 101, 101, 123, 123, 144, 144, 176, 176, 234, 234, 298, 298, 303, 303, 319, 319, 347, 347, 372, 372, 432, 432, 526, 526, 594, 594, 628, 628, 660, 660, 811, 811]}, "dispersion_cm-1": {"(ζ, 0, 0)": {"ζ = 0": [0, 0, 0, 39, 90, 103, 106, 111, 126, 136, 163, 195, 204, 209, 210, 246, 295, 299, 315, 325, 336, 337, 367, 377, 377, 379, 434, 451, 493, 626, 647, 655, 689, 718, 808, 817], "ζ = 1/4*": [-14, 35, 78, 87, 92, 102, 104, 110, 126, 137, 177, 181, 193, 214, 236, 247, 297, 298, 322, 324, 334, 335, 352, 368, 388, 406, 428, 495, 501, 630, 631, 664, 678, 712, 808, 820], "ζ = 1/2*": [15, 61, 90, 93, 95, 103, 106, 116, 139, 149, 176, 191, 197, 212, 219, 282, 293, 308, 311, 316, 331, 334, 349, 359, 400, 406, 444, 507, 567, 582, 621, 640, 699, 705, 810, 829], "ζ = 1": [47, 60, 71, 80, 88, 95, 113, 122, 133, 141, 177, 192, 204, 205, 212, 231, 284, 284, 300, 325, 344, 345, 346, 360, 364, 380, 447, 458, 468, 490, 626, 649, 730, 730, 819, 859]}, "(0, ζ, 0)": {"ζ = 0": [0, 0, 0, 39, 90, 103, 106, 110, 136, 147, 163, 195, 204, 209, 210, 246, 295, 299, 311, 330, 336, 337, 339, 367, 377, 379, 451, 468, 477, 493, 626, 647, 689, 760, 817, 858], "ζ = 1/2*": [41, 43, 74, 79, 86, 94, 103, 115, 135, 139, 189, 194, 196, 207, 207, 215, 281, 310, 319, 323, 331, 334, 345, 365, 372, 381, 449, 467, 468, 491, 626, 648, 704, 750, 818, 859], "ζ = 1": [47, 60, 71, 80, 88, 95, 113, 122, 133, 141, 177, 192, 204, 205, 212, 231, 284, 284, 300, 325, 344, 345, 346, 360, 364, 380, 447, 458, 468, 490, 626, 649, 730, 730, 819, 859]}, "(0, 0, ζ)": {"ζ = 0": [0, 0, 0, 39, 90, 106, 106, 110, 111, 136, 163, 195, 209, 210, 232, 267, 295, 299, 311, 325, 336, 338, 339, 377, 379, 434, 451, 468, 493, 626, 647, 668, 689, 718, 808, 817], "ζ = 1/4*": [-13, 36, 42, 84, 91, 101, 113, 116, 117, 142, 167, 178, 206, 226, 244, 295, 299, 303, 319, 326, 338, 340, 369, 372, 382, 424, 440, 443, 525, 611, 655, 667, 693, 712, 806, 812], "ζ = 7/24*": [-13, 34, 48, 83, 97, 100, 113, 119, 121, 141, 162, 184, 204, 227, 247, 292, 305, 306, 321, 326, 339, 343, 367, 380, 383, 421, 436, 441, 532, 605, 657, 666, 695, 710, 805, 810], "ζ = 1/2": [16, 16, 73, 73, 101, 101, 119, 119, 132, 132, 183, 183, 216, 216, 270, 270, 315, 315, 325, 325, 354, 354, 370, 370, 408, 408, 431, 431, 570, 570, 664, 664, 702, 702, 805, 805]}}, "density_of_states": {"bin_width_cm-1": 50, "percent_of_modes": [1, 13, 14, 5, 7, 7, 14, 7, 5, 4, 3, 3, 5, 4, 2, 0, 5, 0], "percent_imaginary": "<0.1"}, "mean_frequency_cm-1": null, "zero_point_energy_meV_per_atom": null, "vibrational_entropy_J_per_K_mol_atoms": null, "isochoric_heat_capacity_J_per_K_mol_atoms": null}, "structure": {"cell": {"a": 5.757, "b": 10.706, "c": 5.713}, "sites": [["Ba", "4c", 0, 0.24, 0.25], ["Mg", "4c", 0, 0.935, 0.25], ["Ta", "4c", 0, 0.5577, 0.25], ["N", "4c", 0, 0.7347, 0.25], ["N", "8e", 0.2613, 0, 0]], "relaxed_in": "r²SCAN", "starting_structure": "a calculated one from the Alexandria database"}, "ground_state": {"method": "r²SCAN", "program": "our DFT code", "energy_above_hull_meV_per_atom": 1, "magnetic_order": "none"}, "notes_on_the_results": {"notes": ["The force constants are from frozen waves at 6 distinct wavevectors, on a superlattice that is at least 11 Å across. One more wave was calculated, where the interpolation was imaginary. One further wave was calculated apart, and the interpolation doesn't use it.", "It isn't settled whether any mode is imaginary. The lowest calculated mode is 8i cm⁻¹ at q = (0, 0, 1/3). That mode's stiffness is within the calculation's noise of zero. It has 41% of its kinetic energy on Ta, 39% on Ba and 14% on N, and moves the atoms mostly along a.", "The sums over the modes don't count as values, since they need every mode to be real, which is in doubt. With every imaginary mode taken as a real one of the same size, the sums over the zone give a mean frequency of 337 cm⁻¹, a zero-point energy of 62.7 meV per atom, and at 298 K an entropy of 22.3 and a heat capacity of 19.5 J/(K·mol of atoms). The lowest gap in the spectrum runs from 760 to 804 cm⁻¹.", "The dispersion's lines are in the reciprocal axes of the conventional cell, and run from Γ up to the wave that doubles the primitive cell. A point with * is interpolated, which is least sure for the lowest branches, and can make a real mode imaginary. At ζ = 0 the longitudinal modes have their shift for that direction. A mode with * that lies below the lowest calculated one may be the interpolation's own error. Here the interpolation may well make the lowest modes too soft."]}, "run_times": {"this_property": ["Our DFT code, r²SCAN single point, 15 runs (12 atoms): from 14 s (144 k-points) to 26 s (128 k-points) on 4 vCPUs (AMD EPYC), summing to 5.3 min.", "Our DFT code, r²SCAN single point, 56 runs: from 11 s (24 atoms, 64 k-points) to 61 s (72 atoms, 30 k-points) on 16 vCPUs (AMD EPYC), summing to 19 min.", "Our DFT code, r²SCAN DFPT permittivity and Born charges with their ground state (12 atoms, 96 k-points, further k-points of its own for the field's response): 29 s on 16 vCPUs (AMD EPYC).", "phonopy, phonon spectrum and thermal properties from given force constants (12 atoms): 3 s on 4 vCPUs (AMD EPYC).", "phonopy, phonon density of states from given force constants (12 atoms): 2 s on 4 vCPUs (AMD EPYC).", "phonopy, phonon dispersion from given force constants (12 atoms): 2 s on 4 vCPUs (AMD EPYC).", "Together these used 5.6 vCPU-hours."]}}